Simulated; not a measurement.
{"formula": "BaC2O4·2H2O", "space_group": "P2_1/c", "property": "band gap", "method": {"name": "HSE06, without phonons or spin–orbit coupling, but for the values that name the coupling", "program": "dft"}, "notes": ["Coordinates of k are in the reciprocal axes of the conventional cell."], "structure": {"cell": {"a": 7.394, "b": 11.011, "c": 6.994, "beta": 105.9}, "sites": [["Ba", "4e", 0.1941, 0.0093, 0.2888], ["H", "4e", 0.2522, 0.2175, 0.9022], ["H", "4e", 0.3632, 0.5227, 0.2747], ["H", "4e", 0.4058, 0.1109, 0.7366], ["H", "4e", 0.4643, 0.242, 0.4653], ["C", "4e", 0.0378, 0.7469, 0.4894], ["C", "4e", 0.2086, 0.6994, 0.4206], ["O", "4e", 0.0125, 0.6412, 0.9954], ["O", "4e", 0.0615, 0.1652, 0.9622], ["O", "4e", 0.2296, 0.5862, 0.4241], ["O", "4e", 0.3107, 0.7237, 0.8687], ["O", "4e", 0.353, 0.2524, 0.8508], ["O", "4e", 0.4199, 0.028, 0.6902]], "relaxed_in": "r²SCAN+rVV10", "starting_structure": "a calculated one from the Materials Project"}, "values": {"band_gap_eV": 5.09, "gap_type": "indirect, but nearly direct", "valence_top_at": "Γ", "conduction_bottom_at": "zone-boundary point k = (0.5, 0, 0)", "least_direct_gap_eV": 5.11, "least_direct_gap_at": "Γ", "band_gap_with_spin_orbit_eV": 5.09}, "ground_state": {"method": "r²SCAN+rVV10", "program": "dft", "energy_above_hull_meV_per_atom": 29, "band_gap_eV": 3.77, "magnetic_order": "none"}, "notes_on_the_results": {"notes": ["Spin–orbit coupling doesn't change the gap in r²SCAN on this structure, and so is taken not to change HSE06's."], "on_the_method": {"known_error": "In our tests on crystals other than halides to which it gave 4 to 6 eV, HSE06 missed 14 measured band gaps by 0.4 eV on average, nearly always too narrow, and 28 edges of absorption by as much, either way."}}, "run_times": {"this_property": ["HSE06 single point with band energies (52 atoms, 12 k-points, bands at 6 k-points): 51 s on 16 vCPUs (AMD EPYC).", "r²SCAN single point, 2 runs (52 atoms): 10 s (20 k-points) and 24 s (90 k-points) on 16 vCPUs (AMD EPYC).", "r²SCAN single point with band energies, 2 runs (52 atoms, 20 k-points): 14 s (bands at 11 k-points) and 20 s (bands at 61 k-points) on 16 vCPUs (AMD EPYC).", "r²SCAN+SOC single point with band energies (52 atoms, 20 k-points, with a search for the band edges over many further k-points): 55 s on 16 vCPUs (AMD EPYC).", "Together these used 46 vCPU-minutes.", "Of these, the runs added for a study of the band edges with spin–orbit coupling (methods run: r²SCAN, r²SCAN+SOC) used 33 vCPU-minutes.", "A calculation may also rest on runs that weren't added for it."]}}